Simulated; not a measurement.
{"formula": "CuBeGaSe3", "space_group": "Cm", "property": "band gap", "method": {"name": "HSE06, without phonons or spin–orbit coupling, but for the values that name the coupling", "program": "dft", "known_error": "In our tests on 80 compounds of Cu or Ag, HSE06 missed the measured gap by 0.35 eV on average, and was usually too narrow."}, "notes": ["Coordinates of k are in the reciprocal axes of the conventional cell."], "values": {"band_gap_eV": 1.79, "gap_type": "direct", "valence_top_at": "Γ", "conduction_bottom_at": "Γ", "least_direct_gap_eV": 1.79, "band_gap_with_spin_orbit_eV": 1.79}, "structure": {"cell": {"a": 12.737, "b": 3.84, "c": 5.482, "beta": 115.42}, "sites": [["Cu", "2a", 0, 0, 0], ["Be", "2a", 0.3396, 0, 0.3417], ["Ga", "2a", 0.6694, 0, 0.683], ["Se", "2a", 0.1771, 0, 0.414], ["Se", "2a", 0.4933, 0, 0.7339], ["Se", "2a", 0.8373, 0, 0.1154]], "relaxed_in": "r²SCAN", "starting_structure": "a calculated one, made by putting other elements into a structure from the Materials Project or the Crystallography Open Database and relaxing it with the learned potential PET-OMat"}, "ground_state": {"method": "r²SCAN", "program": "dft", "energy_above_hull_meV_per_atom": 27, "band_gap_eV": 1.03, "magnetic_order": "none"}, "notes_on_the_results": {"notes": ["The valence bands are as high at the zone-boundary point k = (1, 0, 0), to within 0.01 eV.", "Spin–orbit coupling doesn't change the gap in r²SCAN on this structure, and so is taken not to change HSE06's."]}, "run_times": {"this_property": ["HSE06 single point with band energies (6 atoms, 135 k-points, bands at 4 k-points): 2.1 min on 16 vCPUs (AMD EPYC).", "r²SCAN+SOC single point with band energies (6 atoms, 72 k-points, with a search for the band edges): 41 s on 16 vCPUs (AMD EPYC).", "Together these used 44 vCPU-minutes.", "Of these, the runs added for a study of the band edges with spin–orbit coupling used 11 vCPU-minutes."]}}